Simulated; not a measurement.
{"formula": "Sr2In17", "space_group": "R-3m", "property": "Bader charges", "method": {"name": "r²SCAN, with Bader's analysis of the density", "program": "our DFT code", "known_error": "In our tests on over 100 crystals, our DFT code's and VASP's mean charges of an element differed by 0.01 e in the median, and by about 0.3 e at most, in perchlorates, where our DFT code's match a calculation with all the electrons."}, "notes": ["Sites are numbered by element in the order of the structure's list, and are given only where an element's atoms differ by 0.05 e or more.", "A Bader charge is not an oxidation state: in a salt it's usually smaller, and in an alloy it also counts how the atoms share the space.", "Our own script averages the atoms' charges, and gives any maximum of the density on a bond between two like atoms of a non-metal or metalloid to those atoms.", "Electrons between the atoms, as in an electride, count as an atom's unless the density has a maximum there."], "caution": "The crystal's structure or ground state is in some doubt; see the notes after the results.", "values": {"mean_charges_e": {"Sr": 1.33, "In": -0.16}, "charges_of_unlike_sites_e": {"In1": -0.05, "In2": -0.19, "In3": -0.17, "In4": -0.16}, "mean_basin_volumes_Å3": {"Sr": 20.7, "In": 28.5}}, "structure": {"cell": {"a": 9.614, "c": 19.732}, "sites": [["Sr", "6c", 0, 0, 0.2832], ["In", "6c", 0, 0, 0.1018], ["In", "9d", 0.5, 0, 0.5], ["In", "18f", 0.2963, 0, 0], ["In", "18h", 0.1208, 0.8792, 0.4438]], "relaxed_in": "r²SCAN", "starting_structure": "a calculated one from the Alexandria database"}, "ground_state": {"method": "r²SCAN", "program": "our DFT code", "energy_above_hull_meV_per_atom": 40, "magnetic_order": "none"}, "notes_on_the_results": {"notes": ["The remaining notes are on the crystal's structure and ground state.", "The crystal's relaxation moved far from the starting structure."]}, "run_times": {"this_property": ["Our DFT code, r²SCAN single point with Bader charges (19 atoms, 175 k-points): 27 s on 16 vCPUs (Intel Xeon)."]}}